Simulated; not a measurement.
{"material": "amorphous Ge₂₁Sb₁₃Te₆₆", "nominal_atomic_percent": {"Ge": 21.0, "Sb": 13.0, "Te": 66.0}, "how_its_cells_were_made": "A learned potential (a NEP) cooled 6 melts of about 100 atoms (starting temperature 1200 K) at 0.7 to 2.1 K/ps, under 0.3 GPa, and another, PET-MAD, annealed them. VASP, in r²SCAN+rVV10 without spin, then relaxed each glass's atoms and volume at 0 K. The melts were cooled under a load, which was chosen to bring six trial glasses near their measured densities. So fast a quench leaves more disorder than a real glass has, and the composition may really crystallise or unmix.", "cell": "Number 2 of 6. One cell's values scatter about the glass's.", "atoms_in_the_cell": {"Ge": 21, "Sb": 14, "Te": 67}, "structure": {"method": "A learned potential's quench, last relaxed in r²SCAN+rVV10 by our DFT code.", "cubic_cell_side_angstrom": 15.245, "positions_angstrom": {"Ge": [[4.2, 12.9, 2.22], [4.87, 0.92, 5.53], [13.73, 6.67, 8.28], [12.93, 6.18, 4.4], [5.51, 6.97, 9.66], [5.74, 3.75, 7.93], [12.04, 3.33, 10.23], [15.03, 8.71, 8.86], [0.64, 7.71, 5.41], [1.77, 1.24, 13.02], [14.65, 14.48, 7.6], [4.58, 4.18, 4.33], [0.84, 9.14, 1.37], [2.96, 0.09, 8.94], [12.9, 3.1, 2.66], [5.66, 0.57, 12.0], [9.62, 12.65, 5.96], [11.69, 14.89, 10.59], [12.03, 9.7, 6.43], [6.38, 13.73, 3.43], [6.76, 11.77, 10.23]], "Sb": [[10.14, 11.61, 10.18], [4.76, 8.82, 1.94], [3.44, 5.69, 15.16], [7.19, 3.56, 4.21], [14.37, 15.18, 0.01], [9.11, 0.65, 10.52], [13.59, 9.85, 13.54], [1.32, 0.08, 4.57], [10.59, 14.37, 2.51], [8.42, 8.44, 11.75], [3.94, 3.9, 11.61], [8.91, 10.64, 2.67], [12.07, 5.9, 13.11], [12.1, 1.46, 6.15]], "Te": [[6.35, 10.57, 0.33], [1.94, 14.3, 1.94], [4.5, 12.51, 14.87], [5.02, 8.5, 11.76], [13.63, 0.71, 3.33], [0.44, 14.25, 12.94], [11.79, 3.02, 0.27], [6.45, 2.75, 10.77], [14.95, 13.15, 5.35], [7.24, 11.45, 4.81], [4.09, 10.39, 9.66], [14.19, 12.56, 1.39], [7.2, 5.59, 6.23], [9.39, 15.21, 4.93], [10.15, 6.11, 0.15], [10.56, 3.02, 8.15], [11.97, 11.29, 0.21], [11.42, 7.22, 7.31], [11.29, 11.89, 3.82], [1.76, 10.82, 11.8], [12.08, 13.03, 12.44], [1.05, 13.48, 9.3], [7.73, 5.77, 10.06], [1.9, 8.87, 7.35], [9.32, 1.94, 0.97], [8.35, 8.12, 14.75], [6.83, 5.47, 2.02], [4.6, 6.7, 5.04], [2.94, 8.5, 14.96], [0.42, 2.87, 14.61], [5.3, 1.18, 2.88], [2.16, 6.99, 3.41], [12.06, 14.06, 8.05], [8.49, 13.64, 8.84], [14.9, 1.78, 7.16], [13.46, 10.71, 8.51], [14.98, 5.4, 6.35], [9.43, 8.09, 3.86], [11.39, 8.25, 11.75], [13.98, 5.12, 10.37], [10.23, 3.99, 12.01], [0.72, 11.26, 14.67], [11.76, 15.16, 14.22], [13.56, 1.38, 10.95], [8.09, 13.62, 1.33], [7.46, 3.71, 15.2], [4.4, 13.87, 10.78], [8.5, 11.29, 12.5], [14.73, 4.9, 2.59], [4.18, 1.39, 14.06], [5.57, 5.88, 13.29], [8.35, 9.85, 8.84], [1.77, 2.11, 10.57], [3.38, 5.5, 9.3], [6.98, 1.42, 6.92], [3.66, 13.92, 5.85], [0.69, 8.32, 11.34], [14.13, 7.63, 15.23], [1.37, 5.18, 13.3], [3.41, 2.96, 6.4], [11.62, 7.76, 2.05], [3.16, 10.68, 3.23], [5.53, 8.76, 7.74], [3.18, 2.99, 2.44], [11.23, 3.83, 4.52], [7.92, 14.81, 12.86], [13.93, 9.13, 4.4]]}}, "density": {"method": "The volume that VASP's r²SCAN+rVV10 gave after the learned potential's quench.", "known_error": "It was about 4% under the measured density in 32 chalcogenide glasses and films.", "g_per_cm3": 5.52}, "thermal_conductivity": {"method": "Calculated by the harmonic theory of Allen and Feldman, in r²SCAN+rVV10 without spin, by our plane-wave PAW DFT code. That relaxed the cell's atoms again at its volume, to 0.003 eV/Å, and found its force constants by perturbation theory, at 300 eV and Γ. They were interpolated to 4×4×4 wavevectors, with the long-ranged forces of the Born charges. A mode's diffusivity sums its couplings to the others by the heat flux, and we gave that sum's delta function a Gaussian's standard deviation of 0.28 meV, which is four spacings of the lower half of the modes. The modes have Bose–Einstein statistics, and the structure is frozen at every temperature. Anharmonicity, the long free paths of sound waves, any electrons' heat and a film's interfaces are left out.", "known_error": "It usually reads low, and it failed its check on changes. For about 35 chalcogenide glasses and films at room temperature, it gave a median of about 0.75 of the measured value, and 0.6 to 1.15 for eight in ten. Most bulk selenides read about 0.7, as did Ge₂Sb₂Te₅, the best-measured film, while one laboratory's films and two Te-rich glasses mostly read high. It followed the changes among bulk Ge–Ga–Se glasses, but among like tellurides it did worse than assuming none. Other temperatures are unchecked, and many such glasses soften or crystallise below 600 K.", "at_300_k_w_per_m_k": 0.136, "along_x_y_and_z_at_300_k_w_per_m_k": [0.136, 0.147, 0.125], "by_temperature_w_per_m_k": {"100 K": 0.128, "150 K": 0.133, "200 K": 0.135, "250 K": 0.135, "300 K": 0.136, "400 K": 0.136, "500 K": 0.137, "600 K": 0.137}}, "dielectric_response": {"method": "Perturbation theory in r²SCAN+rVV10 by our DFT code, on one shifted k-point, with the ions' part from the harmonic modes at Γ. One soft mode can dominate that part in a cell.", "known_error": "These weren't checked against measurements, and defect levels in a quenched cell's gap can inflate them. In 99 chalcogenide cells the electronic constant was a median 6% above that of a method in VASP, and the static one 9%. In this cell, the program warned that the k-points may be too few for this response.", "electronic_dielectric_constant": 18.1, "static_dielectric_constant": 38.1, "mean_born_charges_e": {"Ge": 2.21, "Sb": 3.1, "Te": -1.34}}, "notes_on_the_results": {"remarks": ["1 of the 6 melts showed Bragg peaks at first, and ended amorphous only when cooled again, faster."]}, "run_times": ["r²SCAN+rVV10 relaxation, perturbation theory with a field and Allen–Feldman sums in our DFT code (102 atoms): 4,128 s on 16 vCPUs (AMD EPYC)."]}